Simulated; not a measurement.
{"formula": "In5AlCl8", "space_group": "F-43m", "property": "spin–orbit splittings at the band edges", "method": {"name": "r²SCAN with spin–orbit coupling", "program": "dft", "known_error": "In our tests on 11 semiconductors with no atom heavier than tellurium, r²SCAN's split-off energies were typically 5% under the measured ones (in Carrier and Wei, arXiv:cond-mat/0403409), while its gaps are usually too narrow, and its spin splittings have had only one test against measurement (Sakano et al., arXiv:1205.3005)."}, "notes": ["The bands, and so the gap, were made self-consistent with spin–orbit coupling, with no atom moved.", "The remaining notes are on the crystal's structure and ground state.", "The gap of a halide in r²SCAN+rVV10 is typically 25 to 35% too narrow, by our tests."], "structure": {"cell": {"a": 12.384}, "sites": [["In", "4a", 0, 0, 0], ["In", "16e", 0.6233, 0.6233, 0.6233], ["Al", "4c", 0.25, 0.25, 0.25], ["Cl", "16e", 0.3497, 0.3497, 0.3497], ["Cl", "16e", 0.8576, 0.8576, 0.8576]], "relaxed_in": "r²SCAN+rVV10", "starting_structure": "a calculated one from the Alexandria database"}, "values": {"r²SCAN_gap_without_the_coupling_eV": 3.35, "r²SCAN_gap_with_the_coupling_eV": 3.29, "valence_top_at": "W", "conduction_bottom_at": "Γ", "valence_spin_splitting_meV": 10, "conduction_split_off_energy_eV": 0.053, "conduction_spin_splitting_meV": 0, "conduction_spin_splitting_coefficient_α_eV_Å": "under 0.05"}, "ground_state": {"method": "r²SCAN+rVV10", "program": "dft", "energy_above_hull_meV_per_atom": 65, "magnetic_order": "none"}, "notes_on_the_results": {"notes": ["Without the coupling, the conduction edge at Γ is a threefold level. With it, the edge there is twofold, counting spins, and a fourfold level lies 53 meV higher, which is the split-off energy.", "Without the coupling, the valence edge isn't a threefold level that lies clear of the other bands, so it gets no split-off energy.", "Spins at the valence edge: the band's two branches lie 9.6 meV apart. The edge is a valley away from the k-points at which time reversal makes them meet, so it has no linear coefficient.", "Spins at the conduction edge: the band's two branches lie within 1 meV of each other. Near Γ they have no splitting that is linear in k, or one with a coefficient under 0.05 eV Å."]}, "run_times": {"this_property": ["r²SCAN single point, 2 runs (14 atoms): 15 s (3×3×3 k-mesh) and 26 s (5×5×5 k-mesh) on 4 vCPUs (Intel Xeon).", "r²SCAN single point with band energies, 2 runs (14 atoms, 3×3×3 k-mesh): 35 s (bands at 22 k-points) and 53 s (bands at 26 k-points) on 4 vCPUs (Intel Xeon).", "r²SCAN+SOC single point with band energies (14 atoms, 3×3×3 k-mesh, with a search for the band edges over many further k-points): 43 s on 16 vCPUs (Intel Xeon).", "Together these used 20 vCPU-minutes."]}}